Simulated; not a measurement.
{"formula": "CuPtTeO6", "space_group": "C2/c", "property": "electronic permittivity and Born charges", "method": {"name": "HSE06 perturbation theory, with the ions held, on the structure from r²SCAN, in its magnetic order", "program": "dft", "known_error": "In our tests of HSE06 on 15 magnetic insulators, beside four in which it gave no value or didn't finish, the electronic permittivity was typically 6% from the measured one, and no crystal's mean error was much over 10%, except in two compounds of Eu, whose values were 20 and 51% too high."}, "notes": ["The indices and the reflectance, at normal incidence, hold well below the gap and above the vibrations, and the polarisability is by Clausius and Mossotti's relation. A single permittivity is a mean over directions, and the single index and the reflectance follow from the mean electronic permittivity. The principal indices are listed lowest first, and the birefringence is their spread.", "Tensors have x along a and y in the plane of a and b, and a Born tensor is that of the atom at its site's listed position, with a row for each direction of the field. An element's sites are numbered in the structure's order.", "The structure's stability wasn't tested in HSE06.", "The values leave out spin–orbit coupling.", "The remaining notes are on the crystal's structure and ground state.", "r²SCAN binds monovalent Cu in oxides too weakly against divalent Cu and the metal, by about 0.1 eV for each Cu atom in our test against measurement. So it makes Cu₂O unstable against CuO and Cu, though the real one is stable.", "r²SCAN can choose the wrong magnetic order, or give one to a crystal that really has none."], "caution": "Some of these results are doubtful; see the notes after them.", "values": {"electronic_permittivity": 5.01, "refractive_index": 2.24, "principal_refractive_indices": [2.011, 2.325, 2.363], "birefringence": 0.352, "reflectance_below_the_gap": 0.146, "electronic_polarisability_Å3_per_formula_unit": 13.9, "electronic_permittivity_tensor": [[5.38, 0, 0.19], [0, 5.58, 0], [0.19, 0, 4.07]], "born_charges_e": [{"site": "Cu", "mean": 2.62, "tensor": [[2.06, -0.08, 0.28], [0.23, 2.75, -0.03], [0.3, -0.01, 3.04]]}, {"site": "Pt", "mean": 2.7, "tensor": [[3.37, 0, 0], [0, 3.07, 0], [-0.14, 0, 1.67]]}, {"site": "Te", "mean": 5.1, "tensor": [[5.95, 0, 0.28], [0, 6.01, 0], [0.31, 0, 3.34]]}, {"site": "O1", "mean": -1.61, "tensor": [[-1.37, -0.5, 0.39], [-0.15, -2.33, 0.22], [0.45, 0.22, -1.15]]}, {"site": "O2", "mean": -1.78, "tensor": [[-2.39, 0.38, -0.44], [0.15, -1.57, -0.51], [-0.38, -0.59, -1.38]]}, {"site": "O3", "mean": -1.82, "tensor": [[-1.93, 0.31, -0.22], [0.66, -2.01, -0.71], [-0.3, -0.67, -1.5]]}]}, "structure": {"cell": {"a": 5.277, "b": 8.661, "c": 8.958, "beta": 96.06}, "sites": [["Cu", "4a", 0, 0, 0], ["Pt", "4e", 0, 0.3263, 0.25], ["Te", "4e", 0, 0.6626, 0.25], ["O", "8f", 0.1304, 0.4989, 0.1344], ["O", "8f", 0.1551, 0.1797, 0.6322], ["O", "8f", 0.1687, 0.1675, 0.1272]], "relaxed_in": "r²SCAN", "starting_structure": "a calculated one from the Alexandria database"}, "ground_state": {"method": "r²SCAN", "program": "dft", "energy_above_hull_meV_per_atom": 22, "magnetic_order": "antiferromagnetic"}, "notes_on_the_results": {"notes": ["Where the gap without exact exchange is narrow or closed, as it is here, HSE06's electronic permittivity can be far off.", "The remaining notes are on the crystal's structure and ground state.", "The crystal's relaxation began in space group P-31c with 18 atoms in the primitive cell, and didn't keep that symmetry.", "Against the structure on which the magnetic orders were first compared, the lowest one's relaxation strains the crystal by up to 7.3% and shifts atoms by up to 0.12 Å.", "Without a U, the gap in r²SCAN of a compound with moments on an open d shell can be several times too narrow."]}, "run_times": {"this_property": ["HSE06 single point (18 atoms, 45 k-points, spin-polarised): 44 s on 16 vCPUs (AMD EPYC).", "HSE06 DFPT permittivity and Born charges with their ground state (18 atoms, 45 k-points, further k-points of its own for the field's response, spin-polarised): 32 min on 32 vCPUs (Intel Xeon).", "Together these used 17 vCPU-hours."]}}